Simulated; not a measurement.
{"formula": "V2OF7", "space_group": "Cm", "property": "effective masses", "method": {"name": "r²SCAN+U+rVV10 without spin–orbit coupling or phonons, as the bare bands' conductivity masses, averaged over each edge's carriers at 300 K", "program": "The DFT code and BoltzTraP2 26.3.1"}, "notes": ["A carrier's mass is the harmonic mean over directions.", "The distance to the next band is the least at one k-point, among the states within 0.1 eV of the edge.", "A density-of-states mass is that of one band with both spins which would hold as many carriers.", "The moments are held in their order, which a real crystal may have lost at 300 K. Another order, even of nearly the same energy, can halve or double a heavy mass.", "Values are capped at 50 mₑ. A heavier mass is only rough, and the interpolation's noise can make it far too light.", "These masses can depend strongly on the U, and with the same U two codes differed by a quarter in one of our tests. Real carriers in such a crystal may hop as small polarons, which are left out.", "Coordinates of k are in the reciprocal axes of the conventional cell.", "The remaining notes are on the crystal's structure and ground state.", "In our tests on five chlorides and bromides, the gap in r²SCAN with a U was up to 1.5 eV too narrow. We have tested no fluoride, whose gap may be several eV too narrow.", "r²SCAN+U+rVV10 can choose the wrong magnetic order, or give one to a crystal that really has none.", "A U can give moments to a compound with one d electron that really has none, as it does the metal SrVO₃, and VO₂, whose ions really pair."], "caution": "Some of these results are doubtful; see the notes after them.", "values": {"electron_mass_mₑ": 10, "electron_masses_by_direction_mₑ": {"normal to the bc plane": 3.7, "along b": 40, "along c": "over 50"}, "electron_density_of_states_mass_mₑ": 12, "effective_density_of_conduction_states_at_300_K_per_cm3": 1.1e+21, "conduction_bottom_at": "near k = (0, 0.6, 0)", "distance_to_the_next_conduction_band_of_its_spin_eV": 0.22, "distance_to_the_conduction_bottom_of_the_other_spin_eV": 0.19, "hole_mass_mₑ": 14, "hole_masses_by_direction_mₑ": {"normal to the bc plane": 4.8, "along b": "over 50", "along c": "over 50"}, "hole_density_of_states_mass_mₑ": 17, "effective_density_of_valence_states_at_300_K_per_cm3": 1.7e+21, "valence_top_at": "near k = (0, 0.38, 0.5)", "distance_to_the_next_valence_band_of_its_spin_eV": 1.94, "distance_to_the_valence_top_of_the_other_spin_eV": 2.04}, "structure": {"cell": {"a": 9.655, "b": 5.97, "c": 7.043, "beta": 135.95}, "sites": [["V", "2a", 0, 0, 0], ["V", "2a", 0.4899, 0, 0.4604], ["O", "2a", 0.1154, 0, 0.3063], ["F", "2a", 0.2363, 0, 0.076], ["F", "2a", 0.6308, 0, 0.391], ["F", "2a", 0.7359, 0, 0.8452], ["F", "4b", 0.4425, 0.269, 0.4855], ["F", "4b", 0.4557, 0.2282, 0.8817]], "relaxed_in": "r²SCAN+U+rVV10 (U = 1 eV on V)", "starting_structure": "a calculated one from the Alexandria database"}, "ground_state": {"method": "r²SCAN+U+rVV10", "program": "dft", "energy_above_hull_meV_per_atom": 74, "magnetic_order": "ferromagnetic", "kind_of_order_is_decided_in_this_method": false}, "notes_on_the_results": {"notes": ["Electrons, whose edge lies at a point near k = (0, 0.6, 0): 3.72 mₑ normal to the bc plane, 40.1 along b and 200 along c, with a harmonic mean of 10.0. Their density-of-states mass, that of one band with both spins which would hold as many carriers as all their valleys do, is 12.3 mₑ. At the edge's own wavevector, the next band of its spin lies 0.44 eV higher. Among the states within 0.1 eV of the edge, that vertical distance falls to about 0.22 eV. The other spin's edge lies about 0.19 eV higher.", "Holes, whose edge lies at a point near k = (0, 0.38, 0.5): 4.82 mₑ normal to the bc plane, 400 along b and 910 along c, with a harmonic mean of 14.2. Their density-of-states mass, that of one band with both spins which would hold as many carriers as all their valleys do, is 16.8 mₑ. At the edge's own wavevector, the next band of its spin lies 2.21 eV lower. Among the states within 0.1 eV of the edge, that vertical distance falls to about 1.94 eV. The other spin's edge lies about 2.04 eV lower.", "The gap of these bands, 1.63 eV, is well under HSE06's, 3.48, but HSE06 can overstate the gaps of such compounds, so either may be the nearer.", "The remaining notes are on the crystal's structure and ground state.", "The crystal's relaxation moved far from the starting structure.", "Another structure of this formula, one from the Materials Project in space group Pc, lies 47 meV per atom below the crystal.", "The magnetic order is undecided, since the lowest states are too close to rank with confidence.", "The gap depends on the order: in r²SCAN+U+rVV10 and on the same k-points, another state, with opposed spins and no net moment, has a gap that is 0.11 eV wider."], "on_the_method": {"known_error": "We have no test on magnets or on bands as narrow as its electrons' and holes', whose masses depend strongly on the functional and the U, and whose real carriers often hop as small polarons."}}, "run_times": {"this_property": ["r²SCAN+U+rVV10 single point with band energies, 5 runs (10 atoms, 360 k-points, spin-polarised): from 14 s (bands at 106 k-points) to 36 s (bands at 320 k-points) on 16 vCPUs (AMD EPYC), summing to 2.2 min.", "BoltzTraP2, band interpolation and Boltzmann transport (10 atoms, 4 bands, 371 irreducible k-points): 6 s on 4 vCPUs (AMD EPYC).", "Together these used 36 vCPU-minutes."]}}